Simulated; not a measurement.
{"formula": "BaInMoF6", "space_group": "P-3", "property": "phonon spectrum", "method": {"name": "harmonic phonons by finite displacements in r²SCAN+U", "program": "Our DFT code for the forces and phonopy 4.13 for the interpolation, with our own scripts for the force constants and sums", "known_error": "In our tests of r²SCAN, 11 of 136 crystals with a measured structure had an imaginary mode, and in 7 crystals whose lowest mode was at 20i to 73i cm⁻¹, VASP's lay within 9 cm⁻¹ of it."}, "notes": ["The force constants are from frozen waves at 4 distinct wavevectors, on a superlattice that is at least 13 Å across.", "The LO–TO splitting is from Born charges and ε∞ found by perturbation theory in our DFT code with PBEsol+U, on the crystal as relaxed in PBEsol+U, with a U of 4.38 eV on Mo, so the longitudinal modes and the highest frequency are less sure than the rest.", "The optical frequencies at Γ are without the shift of the longitudinal modes.", "The zone's boundary is listed only where a wave doubles the cell.", "The dispersion's lines are in the reciprocal axes of the conventional cell, and run from Γ up to the wave that doubles the primitive cell. A point with * is interpolated, which is least sure for the lowest branches, and can make a real mode imaginary. At ζ = 0 the longitudinal modes have their shift for that direction.", "A negative frequency is an imaginary one.", "The remaining notes are on the crystal's structure and ground state.", "The gap in r²SCAN+U may be too narrow, but a U on Mo or W can also open a gap in a crystal that is really a metal.", "r²SCAN+U can choose the wrong magnetic order, or give one to a crystal that really has none."], "caution": "Some of these results are doubtful; see the notes after them.", "values": {"has_imaginary_modes": true, "most_imaginary_frequency_cm-1": -28, "most_imaginary_at": "M", "highest_frequency_cm-1": 501, "optical_frequencies_at_gamma_cm-1": [-28, 26, 26, 43, 55, 55, 58, 58, 61, 69, 80, 80, 98, 106, 113, 113, 125, 125, 136, 136, 150, 159, 159, 165, 185, 185, 188, 188, 203, 207, 208, 220, 220, 237, 237, 265, 265, 271, 275, 398, 398, 398, 412, 412, 417, 417, 437, 437, 452, 497, 499], "highest_longitudinal_frequency_at_gamma_cm-1": 501, "frequencies_at_zone_boundary_cm-1": {"M": [-28, -22, 10, 25, 38, 41, 49, 52, 66, 70, 72, 75, 78, 85, 92, 92, 97, 102, 113, 121, 122, 125, 133, 136, 160, 161, 171, 182, 188, 192, 203, 208, 212, 217, 225, 228, 229, 244, 256, 261, 270, 280, 400, 407, 407, 412, 417, 426, 429, 435, 438, 491, 496, 501], "L": [-25, 8, 24, 31, 36, 37, 39, 51, 62, 63, 71, 71, 85, 88, 92, 97, 101, 112, 114, 115, 119, 120, 130, 138, 166, 166, 176, 180, 182, 188, 197, 207, 215, 216, 217, 228, 238, 241, 256, 260, 273, 278, 405, 407, 409, 409, 412, 416, 430, 432, 460, 472, 495, 498], "A": [-8, 20, 20, 25, 25, 35, 45, 46, 46, 68, 81, 81, 81, 89, 89, 90, 93, 93, 115, 125, 125, 133, 133, 146, 160, 160, 179, 179, 185, 197, 197, 206, 209, 210, 215, 215, 242, 242, 263, 263, 270, 274, 401, 401, 404, 404, 427, 427, 433, 433, 452, 454, 499, 500]}, "dispersion_cm-1": {"(ζ, 0, 0)": {"ζ = 0": [-28, 0, 0, 0, 26, 38, 43, 55, 55, 58, 60, 61, 69, 80, 97, 98, 106, 113, 125, 125, 136, 136, 144, 150, 159, 165, 171, 185, 185, 188, 188, 203, 207, 208, 220, 220, 237, 253, 265, 265, 271, 275, 398, 398, 398, 412, 412, 417, 437, 437, 452, 497, 499, 501], "ζ = 1/4*": [-26, 9, 20, 27, 31, 38, 44, 51, 56, 62, 71, 76, 77, 83, 87, 90, 98, 112, 117, 120, 129, 133, 143, 146, 159, 161, 165, 184, 186, 188, 199, 205, 208, 210, 218, 223, 243, 251, 256, 262, 273, 277, 398, 402, 405, 409, 412, 424, 434, 439, 445, 495, 497, 500], "ζ = 1/2": [-28, -22, 10, 25, 38, 41, 49, 52, 66, 70, 72, 75, 78, 85, 92, 92, 97, 102, 113, 121, 122, 125, 133, 136, 160, 161, 171, 182, 188, 192, 203, 208, 212, 217, 225, 228, 229, 244, 256, 261, 270, 280, 400, 407, 407, 412, 417, 426, 429, 435, 438, 491, 496, 501]}, "(ζ, ζ, 0)": {"ζ = 0": [-28, 0, 0, 0, 26, 38, 43, 55, 55, 58, 60, 61, 69, 80, 97, 98, 106, 113, 125, 125, 136, 136, 144, 150, 159, 165, 171, 185, 185, 188, 188, 203, 207, 208, 220, 220, 237, 253, 265, 265, 271, 275, 398, 398, 398, 412, 412, 417, 437, 437, 452, 497, 499, 501], "ζ = 1/3*": [-17, 14, 14, 40, 42, 42, 50, 61, 61, 65, 70, 70, 81, 92, 92, 95, 95, 102, 111, 111, 122, 123, 123, 136, 165, 166, 166, 183, 193, 193, 204, 204, 209, 221, 221, 229, 238, 238, 247, 269, 274, 274, 403, 403, 408, 412, 412, 417, 430, 447, 447, 481, 498, 498], "ζ = 1/2": [-28, -22, 10, 25, 38, 41, 49, 52, 66, 70, 72, 75, 78, 85, 92, 92, 97, 102, 113, 121, 122, 125, 133, 136, 160, 161, 171, 182, 188, 192, 203, 208, 212, 217, 225, 228, 229, 244, 256, 261, 270, 280, 400, 407, 407, 412, 417, 426, 429, 435, 438, 491, 496, 501]}, "(0, 0, ζ)": {"ζ = 0": [-24, 0, 0, 0, 26, 26, 51, 55, 55, 58, 58, 61, 69, 80, 80, 98, 113, 113, 125, 125, 132, 136, 136, 155, 159, 159, 165, 185, 185, 188, 188, 207, 208, 217, 220, 220, 237, 237, 265, 265, 271, 275, 398, 398, 412, 412, 417, 417, 437, 437, 452, 453, 499, 500], "ζ = 1/4*": [-16, 13, 13, 21, 26, 26, 49, 49, 49, 66, 71, 71, 72, 81, 81, 95, 107, 107, 124, 125, 125, 134, 134, 149, 160, 160, 176, 181, 181, 193, 193, 207, 208, 214, 218, 218, 240, 240, 264, 264, 271, 275, 399, 399, 408, 408, 422, 422, 436, 436, 452, 453, 499, 500], "ζ = 1/2": [-8, 20, 20, 25, 25, 35, 45, 46, 46, 68, 81, 81, 81, 89, 89, 90, 93, 93, 115, 125, 125, 133, 133, 146, 160, 160, 179, 179, 185, 197, 197, 206, 209, 210, 215, 215, 242, 242, 263, 263, 270, 274, 401, 401, 404, 404, 427, 427, 433, 433, 452, 454, 499, 500]}}, "density_of_states": {"bin_width_cm-1": 40, "percent_of_modes": [8, 13, 13, 8, 12, 12, 10, 0, 0, 1, 13, 3, 5], "percent_imaginary": 2.2}, "mean_frequency_cm-1": null, "zero_point_energy_meV_per_atom": null, "vibrational_entropy_J_per_K_mol_atoms": null, "isochoric_heat_capacity_J_per_K_mol_atoms": null}, "structure": {"cell": {"a": 6.639, "c": 8.344}, "sites": [["Ba", "2d", "1/3", "2/3", 0.1918], ["In", "1a", 0, 0, 0], ["In", "1b", 0, 0, 0.5], ["Mo", "2d", "1/3", "2/3", 0.749], ["F", "6g", 0.0422, 0.3982, 0.6405], ["F", "6g", 0.0895, 0.6812, 0.8955]], "relaxed_in": "r²SCAN+U (U = 2.7 eV on Mo)", "starting_structure": "a calculated one from the Alexandria database"}, "ground_state": {"method": "r²SCAN+U", "program": "our DFT code", "energy_above_hull_meV_per_atom": 111, "magnetic_order": "antiferromagnetic", "kind_of_order_is_decided_in_this_method": false}, "notes_on_the_results": {"notes": ["There are imaginary modes at 4 of the 4 wavevectors that were calculated. The lowest calculated mode is 28i cm⁻¹ at M. It has 44% of its kinetic energy on In, 24% on F, 17% on Ba and 16% on Mo. In moves furthest. So the crystal would distort at 0 K, unless zero-point motion prevents it. Heat can make such a structure stable, which harmonic phonons can't show.", "The sums over the modes don't count as values, since they need every mode to be real. With every imaginary mode, which is 2.2% of all, taken as a real one of the same size, the sums over the zone give a mean frequency of 203 cm⁻¹, a zero-point energy of 37.8 meV per atom, and at 298 K an entropy of 35.0 and a heat capacity of 22.4 J/(K·mol of atoms). The lowest gap in the spectrum runs from 280 to 397 cm⁻¹.", "The forces are those of its calculated antiferromagnetic order at 0 K.", "The remaining notes are on the crystal's structure and ground state.", "The crystal's relaxation began in space group P-31c with 18 atoms in the primitive cell, and didn't keep that symmetry.", "The lowest calculated mixture of competing phases rests on the fitted energy of Mo, with which that metal's compounds are usually off by 0.1 eV for each of its atoms, and seldom by over 0.3. Alloys and other metal-rich compounds of Mo are left out in r²SCAN+U, and one of them might lower the mixture.", "The magnetic order is undecided, since the lowest states are too close to rank with confidence.", "The gap depends on the order: in r²SCAN+U and on the same k-points, another state, with a net moment of 3.0 μB per formula unit, has a gap that is 0.16 eV narrower."]}, "run_times": {"this_property": ["Our DFT code, r²SCAN+U single point, 87 runs (spin-polarised): from 14 s (18 atoms, 4×4×4 k-mesh) to 60 s (36 atoms, 32 k-points) on 16 vCPUs (AMD EPYC), summing to 60 min.", "Our DFT code, PBEsol+U single point, 2 runs (spin-polarised): 10 s (18 atoms, 150 k-points) and 15 s (36 atoms, 32 k-points) on 16 vCPUs (AMD EPYC).", "Our DFT code, PBEsol+U relaxation, 2 runs (36 atoms, spin-polarised): 31 s (75 k-points, 2 steps) and 35 s (32 k-points, 8 steps) on 16 vCPUs (AMD EPYC).", "Our DFT code, PBEsol+U single point with band energies, 3 runs (18 atoms, 150 k-points, spin-polarised): from 20 s (bands at 10 k-points) to 23 s (bands at 39 k-points) on 16 vCPUs (AMD EPYC), summing to 63 s.", "Our DFT code, PBEsol+U DFPT permittivity and Born charges with their ground state (18 atoms, 4×4×4 k-mesh, further k-points of its own for the field's response, spin-polarised): 49 s on 16 vCPUs (AMD EPYC).", "phonopy, phonon spectrum and thermal properties from given force constants (18 atoms): 7 s on 4 vCPUs (AMD EPYC).", "phonopy, phonon density of states from given force constants (18 atoms): 4 s on 4 vCPUs (AMD EPYC).", "phonopy, phonon dispersion from given force constants (18 atoms): 2 s on 4 vCPUs (AMD EPYC).", "Together these used 17 vCPU-hours."]}}